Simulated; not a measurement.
{"formula": "La4Ag3Au", "space_group": "P4/mmm", "property": "optical response and colour of a metal", "method": {"name": "r²SCAN", "program": "dft", "known_error": "In our tests on 21 metals, its reflectance near 633 nm missed the measured one by 4 percentage points in the median, but by 19 to 28 in copper, TiN and AuAl₂, and in an earlier test by 38 in VN."}, "notes": ["The spectrum is that of independent particles, without local fields or spin–orbit coupling. The free electrons' damping isn't calculated, but taken as 0.1 eV. The transitions between bands are smeared by 0.1 eV, and their lifetimes, which would smooth peaks and dips, are left out.", "A reflectance is a flat surface's at normal incidence, and the colour is that of its mirror reflection in daylight. They and ε are means over polarisations. The film is free-standing and has that mean ε, and the sunlight is AM1.5G. The sphere is far smaller than the wavelength, and a value for a range is a mean over photon energy. The dip is the lowest clear local minimum from 390 to 750 nm, and its place is only rough.", "r²SCAN puts the filled d bands of Ag too high, so any transitions from them begin too low, in a true metal by some tenths of an eV. r²SCAN misplaces the f levels of La, so the transitions from or to them are unreliable.", "The lowest plasmon is taken as the first energy at which ε₁ rises through zero with an ε₂ under 2, or under 5 if that zero is sharp. The strongest peak of energy loss can lie far higher. Over 8 eV ε₁ often grazes zero, so the plasmon can be many eV wide, and another zero could have counted. Its energy hasn't been tested against measurement."], "caution": "The crystal's structure or ground state is in some doubt; see the notes after the results.", "values": {"unscreened_plasma_energy_of_free_electrons_eV": 4.85, "least_unscreened_plasma_energy_over_polarisations_eV": 4.48, "polarisation_of_plasmon_and_onset": "across c", "lowest_plasmon_eV": 10.53, "interband_onset_eV": null, "reflectance_percent": {"450 nm": 46, "550 nm": 59, "633 nm": 51, "650 nm": 52}, "permittivity_at_633_nm": {"ε1": -2.4, "ε2": 14}, "dip_in_reflectance": {"wavelength_nm": 630, "reflectance_percent": 51}, "interband_ε2": {"0.5 eV": 33, "0.75 eV": 27, "1 eV": 22, "1.25 eV": 19, "1.5 eV": 15, "2 eV": 14, "3 eV": 6.1, "5 eV": 7.1}, "plasmonic_quality_−ε1/ε2_at_633_nm": 0.18, "colour_CIELAB": {"L*": 80, "a*": -10, "b*": 10, "C*": 14}, "sunlight_absorbed_by_an_opaque_piece_percent": 41, "daylight_through_a_10_nm_film_percent": 32, "width_of_hyperbolic_range_eV": 0.0, "absorption_of_a_small_sphere_in_water_um2_per_um3": {"400 to 700 nm": 29, "700 to 1350 nm": 7.7}, "mean_interband_ε2_from_800_to_2500_nm": 23}, "structure": {"cell": {"a": 3.806, "c": 15.226}, "sites": [["La", "2g", 0, 0, 0.1263], ["La", "2g", 0, 0, 0.3798], ["Ag", "1c", 0.5, 0.5, 0], ["Ag", "2h", 0.5, 0.5, 0.2498], ["Au", "1d", 0.5, 0.5, 0.5]], "relaxed_in": "r²SCAN", "starting_structure": "a calculated one from the Alexandria database"}, "ground_state": {"method": "r²SCAN", "program": "dft", "energy_above_hull_meV_per_atom": 21, "magnetic_order": "none"}, "notes_on_the_results": {"notes": ["The free electrons' plasma energy is 4.85 eV (5.0 across c and 4.5 along c). The plasmon is given for light polarised across c, where the crystal conducts best. That polarisation's ε₁ first rises through zero at 3.45 eV, but with an ε₂ of 5.7 that is too damped to count as a plasmon. The lowest zero that is sharp, or has little loss, is the plasmon at 10.53 eV.", "Up to 8 eV, the mean ε₂ of the transitions between bands has local peaks of 7.0 at 4.2 eV and 7.5 at 5.2 eV. For light polarised across c, the ε₂ of the transitions between bands is already over 1 at 0.3 eV, the lowest energy that is looked at, so no onset is given. A clear window, in which it stays under 1 just above the plasmon, is looked for only where the plasmon lies under 5 eV.", "Between 0.5 and 5 eV, a small sphere of it in water absorbs with its most prominent peak at 4.58 eV, where its cross-section for each volume is 59 μm² per μm³ and ε is 0.36 + 5.5i. The sphere's plasmon needs ε₁ near −3.5 and a small ε₂.", "The remaining notes are on the crystal's structure and ground state.", "The crystal lies 21 meV per atom above another structure of this formula, one from OQMD in space group Pm."]}, "run_times": {"this_property": ["r²SCAN single point with independent-particle optics (8 atoms, 256 k-points, 128-point k-mesh for the optics, 172 bands, k·p interpolation between the k-points): 3.2 min on 4 vCPUs (Intel Xeon)."]}}